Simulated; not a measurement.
{"series": "the step H in the O vacancy → the vacancy + H on a nearby anion, in a cell of charge +1, at the O vacancy of amorphous Al₂O₃ in a stack of amorphous Al₂O₃ on amorphous InGaZnO₄, by its depth at interface 1, amorphous InGaZnO₄ under amorphous Al₂O₃", "what_changes": "its depth, and with it the local bonds and strain, which differ from site to site", "about": "These values are gathered from the members' own records, and the series may have further members that aren't given here. A pair of members is compared in the methods that have both. The methods disagree on it if two put it in opposite orders, each by more than any stated margin, and it's otherwise too close to tell if one is within that margin. Signs are counted likewise. A percentage is null where the mean size is within the margin. Agreement between methods doesn't show that they're right.", "quantities": [{"quantity": "the barrier from the start, in eV", "methods_and_checks": ["Plane-wave PAW DFT, with waves that fade out about a cutoff of 510 eV and end at 561, the one k-point (¼, ¼, ¼) and 0.01 eV of Gaussian smearing. A learned potential proposed each route, and r²SCAN and HSE06 each relaxed its ends and its elastic band, unless a member's note says otherwise. The other hybrids are single points on HSE06's path, and the other functionals on r²SCAN's. Each member has its own lowest route, so the partner atoms can differ, as well as what the series changes. A route has a start and an end. Each is this route's own local minimum, with the reactants or the products side by side, and their lowest form can lie well under it. Against 10 measured activation energies of H₂'s reaction with dangling bonds and of the H's loss, with zero-point terms, HSE06 was 0.35 eV off on average (16% of their size). That missed our marks, but beat predicting no change between like cases. The others' mean misses were: HISS 0.36 eV (17%), r²SCAN 0.39 eV (18%). At the Si and Ge of a channel, its barriers counted from H₂ in the gas were on average 0.33 eV too low (21%), and its energies to free an H atom 0.48 eV too high (18%). Some of the measured barriers count from H₂ dissolved in the oxide, which could move that first error by 0.1 eV (6%) either way. Those are all in Si, SiGe, SiC or SiO₂, and no other material's, passivant's or step's energy was checked."], "members": [{"member": "at a depth of 0.6 Å (O134, which was bonded to three Al)", "note": "In HSE06 and r²SCAN an atom over 5 Å away moves by over 0.4 Å between the ends, so the energies may include a change in the stack itself. In r²SCAN another route's end, with the products placed otherwise, lies 0.07 eV under this one's, so the barrier from there is that much higher. The two paths differ in whether Al156–O210 and Zn47–O268 change, so some of the functionals' spread may come from that.", "HSE06": 1.56, "HISS": 1.6, "r²SCAN": 1.58}, {"member": "at a depth of 1.2 Å (O101, which was bonded to two Al and one Ga)", "note": "In r²SCAN another route's start, with the reactants placed otherwise, lies 0.28 eV under this one's, so the barrier from there is that much higher. In r²SCAN another route's end, with the products placed otherwise, lies 0.52 eV under this one's, so the barrier from there is that much higher. The two paths differ in whether Al179–O216 changes, so some of the functionals' spread may come from that.", "HSE06": 1.87, "HISS": 2.14, "r²SCAN": 1.82}, {"member": "at a depth of 2.0 Å (O122, which was bonded to two Al and one In)", "note": "In r²SCAN another route's end, with the products placed otherwise, lies 1.34 eV under this one's, so the barrier from there is that much higher. The two paths differ in whether In25–Al183 and Zn44–O104 change, so some of the functionals' spread may come from that.", "HSE06": 2.25, "HISS": 2.57, "r²SCAN": 2.28}, {"member": "at a depth of 5.1 Å (O79, which was bonded to four Al)", "note": "The two paths differ in whether Al154–Al156 changes, so some of the functionals' spread may come from that.", "HSE06": 2.34, "HISS": 2.58, "r²SCAN": 2.39}], "agreement": {"margin": 0.05, "all methods": {"on_each_member's_sign": {"agree": 4, "disagree": 0}, "on_each_pair's_order": {"agree": 5, "disagree": 0, "too_close_to_tell": 1}}, "HISS against HSE06": {"on_each_member's_sign": {"agree": 4, "disagree": 0}, "on_each_pair's_order": {"agree": 5, "disagree": 0, "too_close_to_tell": 1}, "mean_difference": 0.218, "mean_absolute_difference_as_percent_of_the_mean_size": 10.8, "mean_absolute_difference_in_changes_between_members_as_percent_of_their_mean_size": 32.0}, "r²SCAN against HSE06": {"on_each_member's_sign": {"agree": 4, "disagree": 0}, "on_each_pair's_order": {"agree": 6, "disagree": 0}, "mean_difference": 0.0125, "mean_absolute_difference_as_percent_of_the_mean_size": 1.9, "mean_absolute_difference_in_changes_between_members_as_percent_of_their_mean_size": 11.4}}}, {"quantity": "the reverse barrier, in eV", "methods_and_checks": ["Plane-wave PAW DFT, with waves that fade out about a cutoff of 510 eV and end at 561, the one k-point (¼, ¼, ¼) and 0.01 eV of Gaussian smearing. A learned potential proposed each route, and r²SCAN and HSE06 each relaxed its ends and its elastic band, unless a member's note says otherwise. The other hybrids are single points on HSE06's path, and the other functionals on r²SCAN's. Each member has its own lowest route, so the partner atoms can differ, as well as what the series changes. A route has a start and an end. Each is this route's own local minimum, with the reactants or the products side by side, and their lowest form can lie well under it. Against 10 measured activation energies of H₂'s reaction with dangling bonds and of the H's loss, with zero-point terms, HSE06 was 0.35 eV off on average (16% of their size). That missed our marks, but beat predicting no change between like cases. The others' mean misses were: HISS 0.36 eV (17%), r²SCAN 0.39 eV (18%). At the Si and Ge of a channel, its barriers counted from H₂ in the gas were on average 0.33 eV too low (21%), and its energies to free an H atom 0.48 eV too high (18%). Some of the measured barriers count from H₂ dissolved in the oxide, which could move that first error by 0.1 eV (6%) either way. Those are all in Si, SiGe, SiC or SiO₂, and no other material's, passivant's or step's energy was checked."], "members": [{"member": "at a depth of 1.2 Å (O101, which was bonded to two Al and one Ga)", "note": "In r²SCAN another route's start, with the reactants placed otherwise, lies 0.28 eV under this one's, so the barrier from there is that much higher. In r²SCAN another route's end, with the products placed otherwise, lies 0.52 eV under this one's, so the barrier from there is that much higher. The two paths differ in whether Al179–O216 changes, so some of the functionals' spread may come from that.", "HSE06": 0.94, "HISS": 1.09, "r²SCAN": 0.81}, {"member": "at a depth of 2.0 Å (O122, which was bonded to two Al and one In)", "note": "In r²SCAN another route's end, with the products placed otherwise, lies 1.34 eV under this one's, so the barrier from there is that much higher. The two paths differ in whether In25–Al183 and Zn44–O104 change, so some of the functionals' spread may come from that.", "HSE06": 0.98, "HISS": 1.08, "r²SCAN": 0.87}, {"member": "at a depth of 5.1 Å (O79, which was bonded to four Al)", "note": "The two paths differ in whether Al154–Al156 changes, so some of the functionals' spread may come from that.", "HSE06": 0.69, "HISS": 0.72, "r²SCAN": 0.6}], "agreement": {"margin": 0.05, "all methods": {"on_each_member's_sign": {"agree": 3, "disagree": 0}, "on_each_pair's_order": {"agree": 2, "disagree": 0, "too_close_to_tell": 1}}, "HISS against HSE06": {"on_each_member's_sign": {"agree": 3, "disagree": 0}, "on_each_pair's_order": {"agree": 2, "disagree": 0, "too_close_to_tell": 1}, "mean_difference": 0.0933, "mean_absolute_difference_as_percent_of_the_mean_size": 10.7, "mean_absolute_difference_in_changes_between_members_as_percent_of_their_mean_size": 41.4}, "r²SCAN against HSE06": {"on_each_member's_sign": {"agree": 3, "disagree": 0}, "on_each_pair's_order": {"agree": 2, "disagree": 0, "too_close_to_tell": 1}, "mean_difference": -0.11, "mean_absolute_difference_as_percent_of_the_mean_size": 12.6, "mean_absolute_difference_in_changes_between_members_as_percent_of_their_mean_size": 13.8}}}, {"quantity": "the reaction energy, in eV", "methods_and_checks": ["Plane-wave PAW DFT, with waves that fade out about a cutoff of 510 eV and end at 561, the one k-point (¼, ¼, ¼) and 0.01 eV of Gaussian smearing. A learned potential proposed each route, and r²SCAN and HSE06 each relaxed its ends and its elastic band, unless a member's note says otherwise. The other hybrids are single points on HSE06's path, and the other functionals on r²SCAN's. Each member has its own lowest route, so the partner atoms can differ, as well as what the series changes. A route has a start and an end. Each is this route's own local minimum, with the reactants or the products side by side, and their lowest form can lie well under it. Against 10 measured activation energies of H₂'s reaction with dangling bonds and of the H's loss, with zero-point terms, HSE06 was 0.35 eV off on average (16% of their size). That missed our marks, but beat predicting no change between like cases. The others' mean misses were: HISS 0.36 eV (17%), r²SCAN 0.39 eV (18%). At the Si and Ge of a channel, its barriers counted from H₂ in the gas were on average 0.33 eV too low (21%), and its energies to free an H atom 0.48 eV too high (18%). Some of the measured barriers count from H₂ dissolved in the oxide, which could move that first error by 0.1 eV (6%) either way. Those are all in Si, SiGe, SiC or SiO₂, and no other material's, passivant's or step's energy was checked."], "members": [{"member": "at a depth of 1.2 Å (O101, which was bonded to two Al and one Ga)", "note": "In r²SCAN another route's start, with the reactants placed otherwise, lies 0.28 eV under this one's, so the barrier from there is that much higher. In r²SCAN another route's end, with the products placed otherwise, lies 0.52 eV under this one's, so the barrier from there is that much higher. The two paths differ in whether Al179–O216 changes, so some of the functionals' spread may come from that.", "HSE06": 0.93, "HISS": 1.04, "r²SCAN": 1.01}, {"member": "at a depth of 2.0 Å (O122, which was bonded to two Al and one In)", "note": "In r²SCAN another route's end, with the products placed otherwise, lies 1.34 eV under this one's, so the barrier from there is that much higher. The two paths differ in whether In25–Al183 and Zn44–O104 change, so some of the functionals' spread may come from that.", "HSE06": 1.28, "HISS": 1.49, "r²SCAN": 1.41}, {"member": "at a depth of 5.1 Å (O79, which was bonded to four Al)", "note": "The two paths differ in whether Al154–Al156 changes, so some of the functionals' spread may come from that.", "HSE06": 1.65, "HISS": 1.87, "r²SCAN": 1.8}], "agreement": {"margin": 0.05, "all methods": {"on_each_member's_sign": {"agree": 3, "disagree": 0}, "on_each_pair's_order": {"agree": 3, "disagree": 0}}, "HISS against HSE06": {"on_each_member's_sign": {"agree": 3, "disagree": 0}, "on_each_pair's_order": {"agree": 3, "disagree": 0}, "mean_difference": 0.18, "mean_absolute_difference_as_percent_of_the_mean_size": 14.0, "mean_absolute_difference_in_changes_between_members_as_percent_of_their_mean_size": 15.3}, "r²SCAN against HSE06": {"on_each_member's_sign": {"agree": 3, "disagree": 0}, "on_each_pair's_order": {"agree": 3, "disagree": 0}, "mean_difference": 0.12, "mean_absolute_difference_as_percent_of_the_mean_size": 9.3, "mean_absolute_difference_in_changes_between_members_as_percent_of_their_mean_size": 9.7}}}]}